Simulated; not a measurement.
{"formula": "Ca6MgAg", "space_group": "I4/mmm", "property": "Bader charges", "method": {"name": "r²SCAN, with Bader's analysis of the density", "program": "our DFT code", "known_error": "In our tests on over 100 crystals, our DFT code's and VASP's mean charges of an element differed by 0.01 e in the median, and by about 0.3 e at most, in perchlorates, where our DFT code's match a calculation with all the electrons."}, "notes": ["Sites are numbered by element in the order of the structure's list, and are given only where an element's atoms differ by 0.05 e or more.", "A Bader charge is not an oxidation state: in a salt it's usually smaller, and in an alloy it also counts how the atoms share the space.", "Our own script averages the atoms' charges, and gives any maximum of the density on a bond between two like atoms of a non-metal or metalloid to those atoms.", "Electrons between the atoms, as in an electride, count as an atom's unless the density has a maximum there."], "values": {"mean_charges_e": {"Ca": 0.66, "Mg": -1.91, "Ag": -2.07}, "charges_of_unlike_sites_e": {"Ca1": -0.23, "Ca2": 1.11}, "mean_basin_volumes_Å3": {"Ca": 29.9, "Mg": 54.9, "Ag": 49.7}}, "structure": {"cell": {"a": 5.43, "c": 19.262}, "sites": [["Ca", "4e", 0, 0, 0.2475], ["Ca", "8g", 0, 0.5, 0.0984], ["Mg", "2a", 0, 0, 0], ["Ag", "2b", 0, 0, 0.5]], "relaxed_in": "r²SCAN", "starting_structure": "a calculated one from the Alexandria database"}, "ground_state": {"method": "r²SCAN", "program": "our DFT code", "energy_above_hull_meV_per_atom": 53, "magnetic_order": "none"}, "run_times": {"this_property": ["Our DFT code, r²SCAN single point with Bader charges (8 atoms, 392 k-points): 18 s on 4 vCPUs (AMD EPYC)."]}}